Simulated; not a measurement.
{"material": "Si₀.₉₃₇₅Sn₀.₀₆₂₅/Si₀.₆₈₇₅Ge₀.₃₁₂₅ on Si(110)", "family": "junctions of silicon, germanium and tin", "design": {"substrate": "Si", "face": "110", "first": "Si0.9375Sn0.0625", "second": "Si0.6875Ge0.3125"}, "junction": "Si₀.₉₃₇₅Sn₀.₀₆₂₅/Si₀.₆₈₇₅Ge₀.₃₁₂₅ on Si(110)", "substrate": "Si", "face": "110", "method": "VASP. Each layer is strained to the substrate's lattice and relaxed in r²SCAN+rVV10. Its band edges are HSE06's, plus the shift that spin–orbit coupling gives the valence edge in r²SCAN. A superlattice of the two, relaxed in r²SCAN, lines them up. An alloy's conduction edge is the centre of its lowest unfolded valley. Its valence edge comes from the centre of its cell's three top levels, split again by the standard three-band formula, with its parents' calculated splitting under this strain and the cell's own strength of spin–orbit coupling.", "check_against_measurements": {"summary": "Against 19 measured junctions on (001), the barrier for holes missed by 0.10 eV on average, which passed narrowly. Most were measured by only one laboratory each, 17 have pure silicon as one side, and only three differ in tin, by up to 10%. The four barriers for electrons all join silicon to alloys with at most 35% germanium, so those in germanium-rich or tin alloys are unchecked, as are junctions of germanium with its tin alloys, the (110) face and the gaps.", "properties": {"barrier for holes": {"bar": "met", "least_change_taken_as_resolved": "0.2 eV"}, "barrier for electrons": {"bar": "missed, with only four measured junctions against the six needed, though those were 0.05 eV off on average", "least_change_taken_as_resolved": "0.2 eV"}}}, "limits": "The atoms are at rest and the interfaces abrupt. Each layer is taken as coherent and uniform, whether or not it could be grown so. This method's gaps are mostly too small, by up to about 0.3 eV in cubic III–V compounds, 0.5 in cubic II–VI ones and 0.9 in ZnO, so it can close a narrow gap that is really open. Against the centre of the top levels in cells of 256 atoms, in r²SCAN without spin–orbit coupling, an alloy's valence edge was mostly within 0.04 eV, but up to 0.12 too low in alloys of very unlike anions, whose highest, partly localised level lay up to 0.18 above it. The small cell also mixes the valleys, so the conduction edge can lie 0.3 eV above the cell's lowest level, and is then uncertain by about 0.1.", "definition": "A barrier is the step in energy that a carrier meets in passing from the first layer into the second, as the mean of the superlattice's two interfaces. For electrons it is the second layer's conduction edge less the first's, and for holes the first layer's valence edge less the second's.", "barriers_eV": {"HSE06": {"electrons": 0.139, "holes": -0.066}, "HSE06 with spin–orbit coupling": {"electrons": 0.139, "holes": -0.07}}, "alignment_as_calculated": "of type II, with electrons in the first layer and holes in the second, whose edges lie 0.71 eV apart, though its smaller barrier is near enough to zero for the method's error to change the type", "first_layer": {"material": "Si0.9375Sn0.0625", "cell": "one special quasirandom structure of 32 atoms", "unstrained_a_by_Vegards_law_A": 5.5, "mean_strain_in_plane_percent": -1.24, "strain_along_growth_axis_percent": 0.61, "mean_tensile_stress_in_plane_GPa": -2.6, "mean_bond_lengths_A": {"Si–Si": 2.348, "Si–Sn": 2.511}, "band_gap_eV": {"HSE06": 0.806, "HSE06 with spin–orbit coupling": 0.778}, "HSE06_valleys_above_conduction_edge_eV": {"Δ": [0.15, 0.16, 0.0], "X": [0.29, 0.25, 0.02], "L": [1.24, 1.25, 1.03, 1.02], "Γ": [2.06]}, "splitting_of_top_two_valence_bands_from_its_parents_under_this_strain_eV": 0.067, "small_cells_own_highest_level_above_the_valence_edge_eV": 0.018, "structure_before_relaxing": {"cell_A": [[7.682, 0.0, 0.0], [0.0, 10.864, 0.0], [0.0, 0.0, 7.836]], "symbols": ["Si", "Si", "Si", "Si", "Si", "Si", "Si", "Si", "Si", "Si", "Si", "Si", "Si", "Sn", "Si", "Si", "Si", "Si", "Si", "Si", "Si", "Si", "Si", "Si", "Si", "Si", "Si", "Si", "Si", "Si", "Si", "Sn"], "positions_A": [[0.0, 0.0, 0.98], [0.0, 1.358, 2.939], [1.92, 2.716, 2.939], [1.92, 4.074, 0.98], [0.0, 0.0, 4.898], [0.0, 1.358, 6.857], [1.92, 2.716, 6.857], [1.92, 4.074, 4.898], [0.0, 5.432, 0.98], [0.0, 6.79, 2.939], [1.92, 8.148, 2.939], [1.92, 9.506, 0.98], [0.0, 5.432, 4.898], [0.0, 6.79, 6.857], [1.92, 8.148, 6.857], [1.92, 9.506, 4.898], [3.841, 0.0, 0.98], [3.841, 1.358, 2.939], [5.762, 2.716, 2.939], [5.762, 4.074, 0.98], [3.841, 0.0, 4.898], [3.841, 1.358, 6.857], [5.762, 2.716, 6.857], [5.762, 4.074, 4.898], [3.841, 5.432, 0.98], [3.841, 6.79, 2.939], [5.762, 8.148, 2.939], [5.762, 9.506, 0.98], [3.841, 5.432, 4.898], [3.841, 6.79, 6.857], [5.762, 8.148, 6.857], [5.762, 9.506, 4.898]]}, "structure_after_relaxing": {"cell_A": [[7.682, 0.0, 0.0], [0.0, 10.864, 0.0], [0.0, 0.0, 7.826]], "symbols": ["Si", "Si", "Si", "Si", "Si", "Si", "Si", "Si", "Si", "Si", "Si", "Si", "Si", "Sn", "Si", "Si", "Si", "Si", "Si", "Si", "Si", "Si", "Si", "Si", "Si", "Si", "Si", "Si", "Si", "Si", "Si", "Sn"], "positions_A": [[0.004, 0.007, 0.979], [0.019, 1.378, 2.918], [1.941, 2.722, 2.917], [1.938, 4.035, 0.995], [0.114, 0.104, 4.892], [0.019, 1.379, 6.866], [1.92, 2.749, 6.864], [1.939, 4.044, 4.871], [0.016, 5.311, 1.092], [0.023, 6.752, 2.911], [1.927, 8.156, 2.93], [1.939, 9.529, 0.995], [-0.002, 5.343, 4.772], [0.021, 6.753, 6.862], [2.033, 8.261, 6.845], [1.943, 9.535, 4.87], [3.838, 0.034, 1.001], [3.825, 1.377, 2.92], [5.743, 2.696, 2.935], [5.739, 4.038, 0.996], [3.733, 0.133, 4.878], [3.824, 1.383, 6.868], [5.763, 2.723, 6.846], [5.741, 4.041, 4.871], [3.817, 5.412, 0.98], [3.822, 6.754, 2.915], [5.762, 8.05, 2.817], [5.742, 9.528, 1.006], [3.84, 5.441, 4.889], [3.812, 6.76, 6.868], [5.64, 8.155, 6.975], [5.748, 9.514, 4.872]]}}, "second_layer": {"material": "Si0.6875Ge0.3125", "cell": "one special quasirandom structure of 32 atoms", "unstrained_a_by_Vegards_law_A": 5.5, "mean_strain_in_plane_percent": -1.24, "strain_along_growth_axis_percent": 0.41, "mean_tensile_stress_in_plane_GPa": -2.4, "mean_bond_lengths_A": {"Ge–Ge": 2.415, "Si–Ge": 2.379, "Si–Si": 2.343}, "band_gap_eV": {"HSE06": 0.88, "HSE06 with spin–orbit coupling": 0.848}, "HSE06_valleys_above_conduction_edge_eV": {"Δ": [0.13, 0.13, 0.0], "X": [0.22, 0.22, 0.05], "L": [0.96, 0.98, 0.77, 0.76], "Γ": [2.09]}, "splitting_of_top_two_valence_bands_from_its_parents_under_this_strain_eV": 0.068, "small_cells_own_highest_level_above_the_valence_edge_eV": -0.011, "structure_before_relaxing": {"cell_A": [[7.682, 0.0, 0.0], [0.0, 10.864, 0.0], [0.0, 0.0, 7.836]], "symbols": ["Si", "Si", "Ge", "Si", "Ge", "Si", "Ge", "Si", "Ge", "Si", "Si", "Si", "Si", "Si", "Si", "Si", "Si", "Si", "Si", "Si", "Si", "Ge", "Ge", "Ge", "Si", "Ge", "Si", "Si", "Ge", "Ge", "Si", "Si"], "positions_A": [[0.0, 0.0, 0.98], [0.0, 1.358, 2.939], [1.92, 2.716, 2.939], [1.92, 4.074, 0.98], [0.0, 0.0, 4.898], [0.0, 1.358, 6.857], [1.92, 2.716, 6.857], [1.92, 4.074, 4.898], [0.0, 5.432, 0.98], [0.0, 6.79, 2.939], [1.92, 8.148, 2.939], [1.92, 9.506, 0.98], [0.0, 5.432, 4.898], [0.0, 6.79, 6.857], [1.92, 8.148, 6.857], [1.92, 9.506, 4.898], [3.841, 0.0, 0.98], [3.841, 1.358, 2.939], [5.762, 2.716, 2.939], [5.762, 4.074, 0.98], [3.841, 0.0, 4.898], [3.841, 1.358, 6.857], [5.762, 2.716, 6.857], [5.762, 4.074, 4.898], [3.841, 5.432, 0.98], [3.841, 6.79, 2.939], [5.762, 8.148, 2.939], [5.762, 9.506, 0.98], [3.841, 5.432, 4.898], [3.841, 6.79, 6.857], [5.762, 8.148, 6.857], [5.762, 9.506, 4.898]]}, "structure_after_relaxing": {"cell_A": [[7.682, 0.0, 0.0], [0.0, 10.864, 0.0], [0.0, 0.0, 7.81]], "symbols": ["Si", "Si", "Ge", "Si", "Ge", "Si", "Ge", "Si", "Ge", "Si", "Si", "Si", "Si", "Si", "Si", "Si", "Si", "Si", "Si", "Si", "Si", "Ge", "Ge", "Ge", "Si", "Ge", "Si", "Si", "Ge", "Ge", "Si", "Si"], "positions_A": [[0.001, -0.004, 0.98], [-0.019, 1.343, 2.897], [1.92, 2.713, 2.925], [1.935, 4.089, 0.981], [-0.004, 0.004, 4.877], [0.004, 1.324, 6.865], [1.895, 2.735, 6.837], [1.886, 4.083, 4.876], [-0.003, 5.461, 0.984], [0.004, 6.819, 2.95], [1.896, 8.179, 2.923], [1.906, 9.504, 0.983], [0.02, 5.479, 4.875], [0.0, 6.815, 6.814], [1.901, 8.183, 6.839], [1.936, 9.487, 4.874], [3.84, -0.037, 1.004], [3.859, 1.321, 2.927], [5.761, 2.689, 2.9], [5.746, 4.068, 1.005], [3.844, -0.031, 4.852], [3.835, 1.297, 6.833], [5.784, 2.711, 6.864], [5.799, 4.059, 4.852], [3.844, 5.414, 0.981], [3.838, 6.815, 2.897], [5.787, 8.174, 2.926], [5.776, 9.5, 0.98], [3.822, 5.432, 4.878], [3.842, 6.809, 6.867], [5.783, 8.178, 6.836], [5.746, 9.481, 4.878]]}}, "superlattice_before_relaxing": {"cell_A": [[7.682, 0.0, 0.0], [0.0, 10.864, 0.0], [0.0, 0.0, 31.272]], "symbols": ["Si", "Si", "Si", "Si", "Si", "Si", "Si", "Si", "Si", "Si", "Si", "Si", "Si", "Sn", "Si", "Si", "Si", "Si", "Si", "Si", "Si", "Si", "Si", "Si", "Si", "Si", "Si", "Si", "Si", "Si", "Si", "Sn", "Si", "Si", "Si", "Si", "Si", "Si", "Si", "Si", "Si", "Si", "Si", "Si", "Si", "Sn", "Si", "Si", "Si", "Si", "Si", "Si", "Si", "Si", "Si", "Si", "Si", "Si", "Si", "Si", "Si", "Si", "Si", "Sn", "Si", "Si", "Ge", "Si", "Ge", "Si", "Ge", "Si", "Ge", "Si", "Si", "Si", "Si", "Si", "Si", "Si", "Si", "Si", "Si", "Si", "Si", "Ge", "Ge", "Ge", "Si", "Ge", "Si", "Si", "Ge", "Ge", "Si", "Si", "Si", "Si", "Ge", "Si", "Ge", "Si", "Ge", "Si", "Ge", "Si", "Si", "Si", "Si", "Si", "Si", "Si", "Si", "Si", "Si", "Si", "Si", "Ge", "Ge", "Ge", "Si", "Ge", "Si", "Si", "Ge", "Ge", "Si", "Si"], "positions_A": [[0.004, 0.007, 0.979], [0.019, 1.378, 2.918], [1.941, 2.722, 2.917], [1.938, 4.035, 0.995], [0.114, 0.104, 4.892], [0.019, 1.379, 6.866], [1.92, 2.749, 6.864], [1.939, 4.044, 4.871], [0.016, 5.311, 1.092], [0.023, 6.752, 2.911], [1.927, 8.156, 2.93], [1.939, 9.529, 0.995], [7.68, 5.343, 4.772], [0.021, 6.753, 6.862], [2.033, 8.261, 6.845], [1.943, 9.535, 4.87], [3.838, 0.034, 1.001], [3.825, 1.377, 2.92], [5.743, 2.696, 2.935], [5.739, 4.038, 0.996], [3.733, 0.133, 4.878], [3.824, 1.383, 6.868], [5.763, 2.723, 6.846], [5.741, 4.041, 4.871], [3.817, 5.412, 0.98], [3.822, 6.754, 2.915], [5.762, 8.05, 2.817], [5.742, 9.528, 1.006], [3.84, 5.441, 4.889], [3.812, 6.76, 6.868], [5.64, 8.155, 6.975], [5.748, 9.514, 4.872], [0.004, 0.007, 8.805], [0.019, 1.378, 10.744], [1.941, 2.722, 10.743], [1.938, 4.035, 8.821], [0.114, 0.104, 12.718], [0.019, 1.379, 14.691], [1.92, 2.749, 14.69], [1.939, 4.044, 12.697], [0.016, 5.311, 8.918], [0.023, 6.752, 10.737], [1.927, 8.156, 10.755], [1.939, 9.529, 8.82], [7.68, 5.343, 12.598], [0.021, 6.753, 14.688], [2.033, 8.261, 14.671], [1.943, 9.535, 12.696], [3.838, 0.034, 8.827], [3.825, 1.377, 10.746], [5.743, 2.696, 10.761], [5.739, 4.038, 8.822], [3.733, 0.133, 12.704], [3.824, 1.383, 14.694], [5.763, 2.723, 14.672], [5.741, 4.041, 12.697], [3.817, 5.412, 8.806], [3.822, 6.754, 10.741], [5.762, 8.05, 10.643], [5.742, 9.528, 8.832], [3.84, 5.441, 12.715], [3.812, 6.76, 14.694], [5.64, 8.155, 14.801], [5.748, 9.514, 12.698], [0.001, 10.86, 16.632], [7.663, 1.343, 18.549], [1.92, 2.713, 18.576], [1.935, 4.089, 16.633], [7.678, 0.004, 20.529], [0.004, 1.324, 22.517], [1.895, 2.735, 22.489], [1.886, 4.083, 20.528], [7.679, 5.461, 16.636], [0.004, 6.819, 18.601], [1.896, 8.179, 18.575], [1.906, 9.504, 16.635], [0.02, 5.479, 20.527], [0.0, 6.815, 22.466], [1.901, 8.183, 22.491], [1.936, 9.487, 20.526], [3.84, 10.827, 16.655], [3.859, 1.321, 18.579], [5.761, 2.689, 18.552], [5.746, 4.068, 16.657], [3.844, 10.833, 20.504], [3.835, 1.297, 22.485], [5.784, 2.711, 22.516], [5.799, 4.059, 20.504], [3.844, 5.414, 16.633], [3.838, 6.815, 18.549], [5.787, 8.174, 18.578], [5.776, 9.5, 16.631], [3.822, 5.432, 20.53], [3.842, 6.809, 22.519], [5.783, 8.178, 22.488], [5.746, 9.481, 20.529], [0.001, 10.86, 24.442], [7.663, 1.343, 26.359], [1.92, 2.713, 26.386], [1.935, 4.089, 24.442], [7.678, 0.004, 28.339], [0.004, 1.324, 30.327], [1.895, 2.735, 30.299], [1.886, 4.083, 28.338], [7.679, 5.461, 24.445], [0.004, 6.819, 26.411], [1.896, 8.179, 26.385], [1.906, 9.504, 24.445], [0.02, 5.479, 28.337], [0.0, 6.815, 30.276], [1.901, 8.183, 30.301], [1.936, 9.487, 28.336], [3.84, 10.827, 24.465], [3.859, 1.321, 26.388], [5.761, 2.689, 26.361], [5.746, 4.068, 24.466], [3.844, 10.833, 28.313], [3.835, 1.297, 30.295], [5.784, 2.711, 30.326], [5.799, 4.059, 28.313], [3.844, 5.414, 24.443], [3.838, 6.815, 26.358], [5.787, 8.174, 26.388], [5.776, 9.5, 24.441], [3.822, 5.432, 28.34], [3.842, 6.809, 30.329], [5.783, 8.178, 30.298], [5.746, 9.481, 28.339]]}, "superlattice_after_relaxing": {"cell_A": [[7.682, 0.0, 0.0], [0.0, 10.864, 0.0], [0.0, 0.0, 31.272]], "symbols": ["Si", "Si", "Si", "Si", "Si", "Si", "Si", "Si", "Si", "Si", "Si", "Si", "Si", "Sn", "Si", "Si", "Si", "Si", "Si", "Si", "Si", "Si", "Si", "Si", "Si", "Si", "Si", "Si", "Si", "Si", "Si", "Sn", "Si", "Si", "Si", "Si", "Si", "Si", "Si", "Si", "Si", "Si", "Si", "Si", "Si", "Sn", "Si", "Si", "Si", "Si", "Si", "Si", "Si", "Si", "Si", "Si", "Si", "Si", "Si", "Si", "Si", "Si", "Si", "Sn", "Si", "Si", "Ge", "Si", "Ge", "Si", "Ge", "Si", "Ge", "Si", "Si", "Si", "Si", "Si", "Si", "Si", "Si", "Si", "Si", "Si", "Si", "Ge", "Ge", "Ge", "Si", "Ge", "Si", "Si", "Ge", "Ge", "Si", "Si", "Si", "Si", "Ge", "Si", "Ge", "Si", "Ge", "Si", "Ge", "Si", "Si", "Si", "Si", "Si", "Si", "Si", "Si", "Si", "Si", "Si", "Si", "Ge", "Ge", "Ge", "Si", "Ge", "Si", "Si", "Ge", "Ge", "Si", "Si"], "positions_A": [[0.006, -0.012, 1.036], [0.024, 1.392, 2.937], [1.93, 2.753, 2.892], [1.912, 4.094, 0.979], [0.118, 0.115, 4.901], [0.019, 1.386, 6.87], [1.92, 2.755, 6.862], [1.945, 4.043, 4.867], [0.014, 5.45, 0.938], [0.027, 6.754, 2.874], [1.923, 8.15, 2.955], [1.909, 9.481, 1.009], [7.68, 5.329, 4.729], [0.02, 6.765, 6.816], [2.036, 8.272, 6.838], [1.951, 9.554, 4.871], [3.839, -0.055, 1.014], [3.822, 1.391, 2.872], [5.755, 2.713, 2.936], [5.773, 4.1, 1.034], [3.731, 0.169, 4.854], [3.825, 1.392, 6.861], [5.765, 2.729, 6.851], [5.738, 4.038, 4.879], [3.83, 5.413, 1.027], [3.82, 6.756, 2.945], [5.764, 8.039, 2.793], [5.776, 9.483, 0.953], [3.843, 5.443, 4.905], [3.814, 6.772, 6.868], [5.639, 8.173, 6.949], [5.742, 9.537, 4.835], [0.004, 0.013, 8.8], [0.018, 1.384, 10.733], [1.938, 2.731, 10.731], [1.936, 4.05, 8.812], [0.117, 0.108, 12.702], [0.02, 1.397, 14.659], [1.918, 2.769, 14.676], [1.939, 4.057, 12.682], [0.015, 5.333, 8.891], [0.021, 6.764, 10.723], [1.925, 8.164, 10.745], [1.938, 9.535, 8.814], [7.679, 5.354, 12.589], [0.021, 6.769, 14.685], [2.039, 8.268, 14.66], [1.946, 9.54, 12.684], [3.837, 0.039, 8.815], [3.825, 1.387, 10.733], [5.745, 2.706, 10.747], [5.742, 4.052, 8.814], [3.73, 0.142, 12.692], [3.818, 1.396, 14.68], [5.76, 2.727, 14.637], [5.74, 4.054, 12.676], [3.819, 5.423, 8.8], [3.823, 6.769, 10.725], [5.762, 8.066, 10.647], [5.744, 9.534, 8.822], [3.841, 5.452, 12.686], [3.81, 6.759, 14.663], [5.631, 8.155, 14.836], [5.746, 9.521, 12.722], [-0.003, 10.877, 16.577], [7.657, 1.327, 18.529], [1.929, 2.679, 18.599], [1.956, 4.031, 16.648], [7.675, -0.008, 20.522], [0.004, 1.316, 22.513], [1.895, 2.731, 22.49], [1.879, 4.084, 20.528], [7.679, 5.324, 16.797], [0.001, 6.822, 18.636], [1.898, 8.187, 18.549], [1.936, 9.553, 16.622], [0.022, 5.494, 20.562], [0.002, 6.805, 22.505], [1.898, 8.173, 22.5], [1.93, 9.466, 20.525], [3.838, 10.918, 16.643], [3.862, 1.307, 18.623], [5.747, 2.671, 18.546], [5.713, 4.011, 16.617], [3.844, 10.801, 20.524], [3.835, 1.289, 22.49], [5.785, 2.708, 22.509], [5.806, 4.064, 20.49], [3.827, 5.409, 16.585], [3.839, 6.815, 18.514], [5.782, 8.185, 18.602], [5.741, 9.548, 16.687], [3.819, 5.431, 20.51], [3.84, 6.796, 22.518], [5.784, 8.163, 22.513], [5.749, 9.46, 20.563], [0.001, 10.855, 24.447], [7.664, 1.334, 26.371], [1.923, 2.701, 26.398], [1.938, 4.074, 24.452], [7.676, -0.004, 28.356], [0.002, 1.302, 30.362], [1.894, 2.713, 30.314], [1.886, 4.067, 28.353], [7.681, 5.445, 24.47], [0.007, 6.81, 26.425], [1.897, 8.173, 26.396], [1.908, 9.498, 24.452], [0.023, 5.467, 28.344], [0.002, 6.795, 30.282], [1.896, 8.175, 30.315], [1.936, 9.48, 28.35], [3.841, 10.822, 24.475], [3.861, 1.309, 26.4], [5.76, 2.679, 26.374], [5.745, 4.055, 24.474], [3.848, 10.823, 28.324], [3.842, 1.285, 30.309], [5.79, 2.708, 30.364], [5.802, 4.045, 28.334], [3.843, 5.402, 24.45], [3.837, 6.802, 26.375], [5.788, 8.161, 26.387], [5.775, 9.494, 24.451], [3.821, 5.421, 28.37], [3.845, 6.81, 30.363], [5.79, 8.174, 30.276], [5.748, 9.469, 28.327]]}, "run_times": ["r²SCAN+rVV10 relaxation of a strained layer in VASP, 2 runs (32 atoms): 772 to 843 s each on 16 vCPUs (AMD EPYC, Intel Xeon).", "r²SCAN and HSE06 levels of a strained layer in VASP, 2 runs (32 atoms): 399 to 1,083 s each on 16 vCPUs (AMD EPYC, Intel Xeon).", "r²SCAN levels of a strained layer, without and with spin–orbit coupling, in VASP, 2 runs (32 atoms): 296 to 299 s each on 16 vCPUs (AMD EPYC, Intel Xeon).", "r²SCAN relaxation of the superlattice in VASP (128 atoms): 657 s on 60 vCPUs (Intel Xeon)."]}